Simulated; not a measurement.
{"what": "Modifying a surface, as before an etch: O replaced by S, on bare monoclinic HfO₂(-111)", "coverage": "2 exchanges in the cell, which is 1.5 per nm², or 2/3 for each (1×1) cell of the unreconstructed face", "series": "The coverage changes, through 1, 2, 4, 7, 9 and 14 in the cell.", "method": "Plane-wave PAW DFT in our DFT code, with a smooth cutoff centred on 570 eV, a Γ-centred 2×2 mesh, a dipole correction, and Gaussian smearing of 0.02 eV, extrapolated to zero. Slabs and gases were relaxed in r²SCAN+rVV10. RPBE, rev-vdW-DF2 and HSE06 are single points on the r²SCAN+rVV10 structures and lattice, and of those only rev-vdW-DF2 has dispersion. The cell keeps the untreated lattice, so a modified layer can be strained. Energies have no zero-point, thermal or spin–orbit terms, and none is a barrier. Each slab's energy had a search for lower electronic states, spin-polarised ones included (a lighter one in HSE06). Each gas is the lowest of a few shapes, in each functional's own lowest spin, which needn't be the measured ground state.", "starting_surface": "Hf₃₆O₇₂, over 131.0 Å². The slab was cut from the bulk crystal, with 3 trilayers, of which the lowest is held. Its back is bare and relaxed.", "search": "Basin hopping with short anneals, on the learned potentials PET-MAD-XS and PET-MAD-S (1.6), which have no spin, tried 6,187 structures, with the added atoms on the surface, in its bonds and beneath it. The lowest structures on like materials and at a lower coverage (repeated at other sites) were also tried here, first on a learned potential. The surface's own atoms could move, but none was added or lost beyond the exchange, which fixes only the net composition. A structure didn't count if a molecule had come off, if two like added atoms had bonded, if one lay among the held atoms, or if it stood over 6 Å above the starting top. DFT calculated 7 of them and relaxed 2, with PET-MAD-S choosing the optimiser's steps. The lowest in this cell needn't be the real surface's form, nor one that it can reach.", "known_errors": "This surface's values haven't been checked against measurements. On elemental metals, r²SCAN+rVV10 overbound 14 measured adatoms by a mean 12% of their bonds (0.41 eV), and RPBE erred by 5%. Against nine measured enthalpies of reactions among main-group gases, the bare electronic energies were off by a mean 2% (0.16 eV) in r²SCAN+rVV10, 8% in RPBE, 5% in rev-vdW-DF2 and 2% in HSE06. Against four of tungsten's fluorides, which also lack spin–orbit coupling, r²SCAN+rVV10 overbound by a mean 7% (0.9 eV). Removal energies haven't been checked against measurements, and aren't etch rates. They can jump by several eV between coverages, with how well the hole heals. Of about 1,600 whose remaining atoms another calculation also reached, a fifth were over 10% lower with the rest in its lowest known form. RPBE's removal energies can be far below the others'. In one test each on Si, TiN and HfO₂, relaxing the slabs in RPBE at its own volume raised them by 1, 5 and 19% (up to 0.65 eV), which closed under a fifth of that difference. A second search, twice as hard and from another seed, ended over 0.05 eV a cell above or below the first in 3 of 78 plain overlayers, and in 33 of 76 rebuilt layers. Those 33 differed by a median 3% of the mean reaction energy (0.04 eV), and four by over 10%. On the same structures and one k-point, VASP differed from our DFT code by a mean 0.7% in both 173 reaction energies (0.01 eV) and 100 removal energies (0.03 eV).", "lowest_structure_in_r²SCAN+rVV10": "The added atoms lie on the surface, and break none of its back bonds.", "reaction_energies_eV (negative is downhill)": [{"reaction": "O(surface) + H₂S(g) → S(surface) + H₂O(g)", "mean_from_the_starting_surface": {"r²SCAN+rVV10": -0.4, "RPBE": -0.2, "rev-vdW-DF2": -0.27, "HSE06": -0.43}, "methods_on_its_sign": "they agree", "mean_from_1_to_2_in_the_cell": {"r²SCAN+rVV10": -0.32, "RPBE": -0.14, "rev-vdW-DF2": -0.21, "HSE06": -0.36}}, {"reaction": "O(surface) + 1/2 S₂(g) → S(surface) + 1/2 O₂(g)", "mean_from_the_starting_surface": {"r²SCAN+rVV10": 1.27, "RPBE": 1.4, "rev-vdW-DF2": 1.38, "HSE06": 1.24}, "methods_on_its_sign": "they agree"}], "the_modified_layer": {"about": "All in r²SCAN+rVV10, as means over each group. For the surface's own atoms, two numbers are the values before and after the modification. Bonds are judged by distance. A back bond joins two of the starting surface's atoms, other than H and terminal groups, and counts as broken once it's 25% longer or another atom has gone into it. ICOHP (more negative for a stronger covalent bond, and not a bond energy) and the bond order ICOBI come from our DFT code's own, still provisional projection, and compare only between bonds of the same elements. Bader's charges are left out where their basins are in doubt. Löwdin's depend on the projection, and show only trends.", "added_atoms": [{"atoms": "2 S, bonded to 3 Hf", "height_over_those_Å": 1.41, "Bader_charge_e": -1.22, "Löwdin_charge_e": -0.53, "S–Hf": {"length_Å": 2.602, "range_Å": [2.52, 2.66], "ICOHP_eV": -3.78, "ICOBI": 0.65}}], "lowest_and_highest_added_atom_over_the_starting_top_Å": [0.26, 0.26], "mean_distance_to_the_nearest_like_added_atom_Å": {"S": 6.7}, "the_surface's_atoms": [{"atoms": "6 Hf, bonded to 1 S of the added atoms", "rise_Å": 0.02, "Bader_charge_e": [2.69, 2.63], "change_of_Löwdin_charge_e": -0.11, "back_bonds_an_atom": {"before": 6.0, "kept": 5.0, "lost_in_the_exchange": 1.0}, "kept_back_bonds": {"to": "O", "length_Å": [2.106, 2.094], "ICOHP_eV": [-4.87, -4.96], "ICOBI": [0.61, 0.615]}}], "broken_back_bonds_in_the_cell": 0}, "levels_eV": {"about": "The edges are the highest filled and lowest empty levels on the mesh, from the vacuum over the top face. The whole slab's are often states of its untreated back, so the upper half's take only levels with a third or more of their weight above about the starting slab's middle, and can jump by 1 eV or more as a level crosses that share. They are a thin slab's, which may be surface states, and aren't the bulk's ionisation energy or electron affinity.", "edges": {"r²SCAN+rVV10": {"before": {"whole_slab": [-6.84, -2.36], "upper_half": [-6.84, -2.36]}, "after": {"whole_slab": [-7.21, -2.9], "upper_half": [-7.21, -2.9]}}, "HSE06": {"before": {"whole_slab": [-7.53, -1.91], "upper_half": [-7.53, -1.91]}, "after": {"whole_slab": [-7.77, -2.48], "upper_half": [-7.77, -2.48]}}}, "rise_of_the_vacuum_level_over_the_held_atoms'_potential": {"r²SCAN+rVV10": 0.48, "RPBE": 0.48, "rev-vdW-DF2": 0.43, "HSE06": 0.5}}, "other_structures": {"others_that_r²SCAN+rVV10_relaxed_to_within_0.01_to_0.2_eV_a_cell": 0}, "structure": {"about": "Relaxed in r²SCAN+rVV10, in Cartesian Å, and without its 63 deepest atoms.", "cell": [[11.87, 0.0, 0.0], [-4.945, 11.033, 0.0], [0.0, 0.0, 28.0]], "added": ["S 3.75 5.29 11.03", "S 9.37 1.63 11.03"], "others": ["O 0.99 9.95 10.76", "O 6.67 6.34 10.76", "O 0.40 2.72 10.75", "O 3.24 1.62 10.32", "O 3.94 9.03 10.30", "O -2.35 5.42 10.29", "O -1.74 8.98 10.23", "Hf 5.12 7.22 9.90", "Hf -1.17 3.59 9.89", "O 0.06 5.25 9.88", "O 6.39 8.86 9.88", "Hf -0.55 10.80 9.87", "O 5.66 1.46 9.83", "Hf 4.44 3.13 9.63", "Hf 5.15 10.53 9.63", "O 0.23 0.14 9.62", "O 6.44 3.81 9.59", "Hf -1.18 6.96 9.59", "O 0.84 7.53 9.51", "Hf 7.53 2.03 9.36", "Hf 1.93 5.73 9.35", "Hf 1.39 1.82 9.34", "Hf 2.08 9.16 9.34", "Hf 7.66 5.47 9.34", "Hf -3.59 9.39 9.31", "O 8.09 0.06 8.85", "O 2.48 3.74 8.85", "O -3.18 7.39 8.81", "O 8.85 3.51 8.65", "O 3.26 7.18 8.65", "O -2.36 10.91 8.59", "O 5.99 6.40 8.29", "O -0.28 2.75 8.29", "O 0.42 10.12 8.27", "O 5.18 10.23 7.64", "O 4.50 2.86 7.64", "O -1.11 6.56 7.64", "O 7.21 1.92 7.27", "O -3.99 9.29 7.26", "O 1.61 5.59 7.26", "O 2.44 9.19 7.08", "O 1.75 1.85 7.06", "O 8.03 5.51 7.06"]}, "beyond_DFT": {"method": "The RPA is exact exchange and the random-phase approximation's correlation on PBEsol's orbitals, in our DFT code, as single points without spin on the r²SCAN+rVV10 structures, and rSE adds renormalised single excitations. The slabs have one shifted k-point, or 2×2 where that needed a large correction, and 10 Å or more of vacuum, and the response a cutoff of 200 eV, with our DFT code's own corrections for the mesh and that cutoff. A 2×2 mesh moved three such energies by at most 2%, and six with large corrections by 1 to 22% (about 0.02 eV at most). 400 eV moved three on Si(100) by about 1%. These values haven't been checked against measurements.", "k_mesh": "1×1", "reaction": "O(surface) + H₂S(g) → S(surface) + H₂O(g)", "mean_from_the_starting_surface_eV": {"RPA": -0.35, "RPA+rSE": -0.12}, "doubts": ["rSE may overbind on a metal with an empty d shell: against 13 measured adsorptions on TiO₂ it did so by a mean 29% (0.23 eV), where the plain RPA erred by 8%."]}, "run_times": ["r²SCAN+rVV10 relaxation of the starting surface in our DFT code, with other functionals' single points (108 atoms): 774 s on 16 vCPUs (AMD EPYC).", "r²SCAN+rVV10 relaxations of a gas in our DFT code, with other functionals' single points, 4 runs (2 to 3 atoms): 143 to 800 s each on 8 vCPUs (AMD EPYC).", "relaxations with the treatment undone, on the learned potential PET-MAD-S (1.6): 448 s on 16 vCPUs (AMD EPYC).", "HSE06 single points in our DFT code, from r²SCAN+rVV10's states (108 atoms): 64 s on one H200.", "basin hopping on the learned potentials PET-MAD-XS and PET-MAD-S (1.6), 2 runs (108 atoms): 1,071 to 1,388 s each on 16 vCPUs (AMD EPYC, Intel Xeon).", "r²SCAN+rVV10 relaxations of a coverage's candidates in our DFT code, with other functionals' single points (108 atoms): 4,866 s on 16 vCPUs (AMD EPYC 9755).", "relaxations with a learned potential, and not DFT, 2 runs (108 atoms): 1 s each on one shared H100.", "HSE06 single points in our DFT code, from r²SCAN+rVV10's states (108 atoms): 3,409 s on 32 vCPUs (Intel Xeon).", "the RPA on PBEsol's orbitals, in our DFT code, 3 runs (3 to 108 atoms): 13 to 57 s each on one H100.", "the RPA on PBEsol's orbitals, in our DFT code (108 atoms): 51 s on one H200."]}